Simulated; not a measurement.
{"formula": "Ti6Sn2O", "space_group": "I4/mmm", "property": "Mössbauer parameters", "of": {"nucleus": "119Sn"}, "method": {"name": "r²SCAN", "program": "dft", "known_error": "In our tests its isomer shifts missed 27 measured ones by 0.12 mm/s on average, and its splittings were typically a quarter off, and too large for tin(II)."}, "notes": ["The parameters are for atoms at rest. Velocities are for the γ ray of 23.87 keV. The splitting has the sign of eQVzz, for the excited level's tabulated quadrupole moment Q of −132 mb (Stone, IAEA, INDC(NDS)-0833, 2021).", "The hyperfine field rests on the calculated magnetic order, leaves out its orbital and dipolar parts, and isn't given as a value. At Sb in Pd₂MnSb it was 15% too large (Phys. Rev. C 13, OSTI 7362589).", "The isomer shift is against CaSnO₃ or SnO₂, from the density at the nucleus by a straight line that is fitted to the measured shifts of 27 sites. How well it ranks similar crystals hasn't been tested.", "Spin–orbit coupling is left out, which can move the gradients at and beside Sn. In our tests it moved some heavy elements' by next to nothing, and Bi's in Bi₂Se₃ by over half.", "The gradients are those of the magnetic state, whose order, uneven filling of the orbitals or slight distortion can give a site a gradient or an asymmetry that the structure's symmetry forbids.", "The remaining notes are on the crystal's structure and ground state.", "r²SCAN can give a metal moments that are too large, or that the real one lacks, and can choose the wrong order."], "values": {"sites": {"Sn": {"isomer_shift_mm_per_s": 1.48, "quadrupole_splitting_mm_per_s": -0.09, "Vzz_1e21_V_per_m2": 1.1, "asymmetry": 0, "Vzz_axis": "along c", "contact_hyperfine_field_T": null}}}, "structure": {"cell": {"a": 5.788, "c": 8.705}, "sites": [["Ti", "4e", 0, 0, 0.2465], ["Ti", "8h", 0.2619, 0.2619, 0], ["Sn", "4d", 0, 0.5, 0.25], ["O", "2a", 0, 0, 0]], "relaxed_in": "r²SCAN", "starting_structure": "a calculated one from the Alexandria database"}, "ground_state": {"method": "r²SCAN", "program": "dft", "energy_above_hull_meV_per_atom": 63, "magnetic_order": "antiferromagnetic"}, "notes_on_the_results": {"notes": ["At Sn the calculation gives a contact hyperfine field of zero.", "By Löwdin's projections, Sn's valence shell holds 1.36 s and 3.41 p electrons, of which the p orbital along the axis of Vzz holds 1.15 electrons, and the two across it 1.13 each on average. These counts move charge from anions to cations, so they compare only between sites with like neighbours, and to about 0.03 electron. In our tests an imbalance of under 0.2 electron followed the gradient poorly. In a few test crystals an s electron was worth about +3.6 mm/s of shift, and a p electron −0.4.", "The remaining notes are on the crystal's structure and ground state.", "The crystal's relaxation began in space group Fm-3m with 9 atoms in the primitive cell, and didn't keep that symmetry.", "The crystal lies 63 meV per atom above another structure of this formula, one built by analogy with a form of Ti₆Pb₂O, in space group P-3m1."]}, "run_times": {"this_property": ["r²SCAN single point with electric field gradients, 2 runs (18 atoms, spin-polarised): 43 s (294 k-points) and 62 s (640 k-points) on 16 vCPUs (AMD EPYC).", "r²SCAN single point (18 atoms, 432 k-points, spin-polarised): 68 s on 16 vCPUs (AMD EPYC).", "Together these used 46 vCPU-minutes."]}}